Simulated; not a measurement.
{"title": "GaH(g) → GaH*, on GaN(11-20)", "sort": "adsorption of a growth species", "process": "epitaxy on GaN from the vapour, or its doping, pretreatment or contamination", "equation": "GaH(g) → GaH*", "surface": "GaN(11-20): the unreconstructed a-plane. It is clean. In the equation, * marks a group on the surface.", "molecules": ["gallium monohydride"], "series": [{"series": "adsorption of a growth species, as the reaction changes (crystal: GaN; face: (11-20); cover: none)", "what_changes": "the reaction", "here": "GaH(g) → GaH*"}, {"series": "adsorption of a growth species, as the face changes (reaction: GaH(g) → GaH*; crystal: GaN; cover: none)", "what_changes": "the face", "here": "(11-20)"}, {"series": "adsorption of a growth species, as the crystal changes (reaction: GaH(g) → GaH*; face: (11-20); cover: none)", "what_changes": "the crystal", "here": "GaN"}], "method": {"slab": "The slab has 5 atomic layers, and was built at the bulk's r²SCAN+rVV10 lattice constants. Its lowest layer is held, as is the underside's ending of H. The top's reconstruction and cover were chosen, and weren't tested against others. For this record DFT relaxed all but the 32 held atoms of the slab's 96 (Ga₄₀N₄₀H₁₆), in a periodic cell of 11.01 by 10.35 Å at 90° (1.14 nm²) that is 22.5 Å high. Any DFT that went into making the slab beforehand, as for its lattice constants, was done in our DFT code, another plane-wave PAW code.", "dft": "Plane-wave PAW DFT in VASP 6.6.1, with a cutoff of 500 eV, a 2×2 mesh of k-points shifted from Γ by 0.5 and 0.5 of a step, Gaussian smearing of 0.02 eV and a dipole correction. Each gas is one molecule in a box, at the same cutoff. The PAW datasets are VASP's Ga_d, H_GW and N_GW_new, whose projectors are applied in real space on slabs. Structures were converged on r²SCAN+rVV10's own forces, to 0.03 eV/Å unless a doubt says otherwise, by our optimiser, in which a learned potential only chooses the next point. Each energy is then a single point from a fresh start, with its total moment held at a whole number. Where a closed shell on a slab had orbitals that polarise easily, or a narrow gap, a start with opposed moments was tried too, and a triplet if that won, if the gap was narrow or, in r²SCAN+rVV10, if one atom had filled and empty levels close together. A molecule with a small gap was tried at other total moments. Other methods began from r²SCAN+rVV10's moments, and on a slab kept an open shell's total. The lowest state is given, and that search can miss a lower one. The values in HSE06-D3(BJ), rev-vdW-DF2 and RPBE are such single points on r²SCAN+rVV10's structures, and not those methods' own minima or saddles. RPBE has no dispersion term, so can put a state that dispersion binds, as it does a large adsorbed molecule, far too high. Short launches in RPBE start each run, seed its spins, and print the charges of r²SCAN+rVV10's orbitals, which they then hold still. Their energies and forces, of which VASP can warn, aren't used.", "search": "Where a state's sites or forms were searched, that was done with the potential PET-MAD (PET-MAD-S 1.6, learned from r²SCAN without spin), with D3(BJ) added. DFT relaxed the lowest few, and its lowest is given, passing over any that were seen to have split or swapped atoms. A lower form may exist."}, "known_errors": ["This sort of step hasn't been checked against measurements. Where 17 of our saddles' energies from the gas were set against experiments, mostly for small molecules on silicon and metals, r²SCAN+rVV10 was off by 0.38 eV on average (70% of their mean size), and too low in 16. On the same structures the error was 0.30 eV (55%) in rev-vdW-DF2, 0.28 eV (51%) in RPBE. These checks, and any counts of repeated searches, are from calculations in our DFT code, another code. On our DFT code's structures for 81 cases, VASP's barriers and energies differed from that code's by a mean 0.016 eV in r²SCAN+rVV10 (1.4% of their mean size), by 0.009 eV or less in HSE06-D3(BJ) and RPBE (under 1%), and by 0.031 eV in rev-vdW-DF2 (3%). In the 38 quickest of 64 cases that were repeated whole, r²SCAN+rVV10's values differed by a median 0.013 eV (1%). But three of those searches ended with another path or site, and had values up to fourfold, or 1.5 eV, apart.", "In our DFT code, a finer k-mesh moved barriers and reaction energies by under 0.01 eV on average (under 1%), and by 0.17 eV at most.", "Energies are electronic ones, extrapolated to no smearing, with no zero-point, thermal or entropy terms and no spin–orbit coupling. They hold for this slab and coverage, and the slab's size wasn't varied for this case."], "values": [{"quantity": "adsorption energy", "definition": "The energy with the molecule in the lowest place that was found, less that of the surface and the molecule apart, so it's negative where it binds. No path from the gas was calculated.", "eV": {"r²SCAN+rVV10": -2.81, "HSE06-D3(BJ)": -2.66, "rev-vdW-DF2": -2.48, "RPBE": -1.82}, "agreement": "The slab's 3 methods with dispersion agree on the sign, and span 0.33 eV, or 12% of r²SCAN+rVV10's value. RPBE, without dispersion, has the same sign as r²SCAN+rVV10."}], "notes": ["HSE06-D3(BJ)'s exact exchange is on VASP's coarser grid (PRECFOCK = Fast). "], "states": {"about": "All of these are r²SCAN+rVV10's, unless a key names another method. An atom's number is its place in the cell, and a bonded neighbour is any atom within about 1.3 times the sum of the covalent radii, which at a saddle can be a mere contact. A slab's gap and edges are those of the whole thin slab at its k-points, surface states and underside included, so they aren't the material's own. Those points omit Γ, so they can overstate even the slab's gap, and serve only to compare states. Where a molecule has no bound empty level, its LUMO is a state of its box. The dipole is the whole cell's, and is positive where its positive end is on top. Bader's charges are from VASP's smooth valence density, in basins that critic2 found, and in tests lay up to 0.23 e from those of our DFT code (about 6% of Si's, and 10% of H's). ", "each": [{"state": "the surface", "formula": "Ga₄₀N₄₀H₁₆", "forms_relaxed_by_dft": 1, "gap_eV": {"r²SCAN+rVV10": 3.09, "HSE06-D3(BJ)": 3.96}, "band_edges_from_the_vacuum_eV": {"r²SCAN+rVV10": {"highest_filled": -6.21, "lowest_empty": -3.12}, "HSE06-D3(BJ)": {"highest_filled": -6.64, "lowest_empty": -2.68}}, "dipole_e_Å": 0.04}, {"state": "GaH in the gas", "formula": "GaH", "bonded_neighbours_Å": {"Ga1": "H2 1.67", "H2": "Ga1 1.67"}, "bader_charges_e": {"Ga1": 0.49, "H2": -0.49}, "homo_lumo_gap_eV": {"r²SCAN+rVV10": 3.0, "HSE06-D3(BJ)": 3.51}}, {"state": "GaH on the surface", "formula": "Ga₄₁N₄₀H₁₇", "forms_relaxed_by_dft": 5, "bonded_neighbours_Å": {"Ga97": "H98 1.80, N3 2.02, Ga5 2.64", "H98": "Ga9 1.72, Ga97 1.80"}, "bader_charges_e": {"Ga97": 0.67, "H98": -0.43}, "gap_eV": {"r²SCAN+rVV10": 2.37, "HSE06-D3(BJ)": 3.03}, "band_edges_from_the_vacuum_eV": {"r²SCAN+rVV10": {"highest_filled": -5.67, "lowest_empty": -3.31}, "HSE06-D3(BJ)": {"highest_filled": -5.97, "lowest_empty": -2.94}}, "dipole_e_Å": 0.19, "positions_Å": "N3 0.96 1.97 13.69; Ga5 4.68 2.70 13.63; Ga9 0.88 5.25 13.70; Ga97 2.38 2.74 14.91; H98 1.66 4.39 14.96"}]}, "run_times": ["relaxations with the learned potential PET-MAD and D3(BJ) (98 atoms): 188 s on 8 vCPUs (AMD EPYC).", "r²SCAN+rVV10 relaxation in VASP, with the learned potential PET-MAD choosing the steps, 6 runs (96 to 98 atoms): 1,057 to 2,634 s each on 32 vCPUs (AMD EPYC, Intel Xeon).", "r²SCAN+rVV10 single point in VASP, after a rough start in RPBE, 6 runs (96 to 98 atoms): 473 to 853 s each on 32 vCPUs (AMD EPYC, Intel Xeon).", "rev-vdW-DF2 single point in VASP, after a rough start in RPBE, 2 runs (96 to 98 atoms): 292 to 345 s each on 32 vCPUs (AMD EPYC).", "RPBE single point in VASP, after a rough start in RPBE, 2 runs (96 to 98 atoms): 218 to 370 s each on 32 vCPUs (AMD EPYC, Intel Xeon).", "HSE06-D3(BJ) single point in VASP, after a rough start in RPBE, 2 runs (96 to 98 atoms): 3,395 to 6,530 s each on 32 vCPUs (AMD EPYC).", "r²SCAN+rVV10 relaxation of a molecule in VASP, with the learned potential PET-MAD choosing the steps (2 atoms): 307 s on 8 vCPUs (AMD EPYC).", "r²SCAN+rVV10 single point of a molecule in VASP, after a rough start in RPBE (2 atoms): 197 s on 8 vCPUs (AMD EPYC).", "rev-vdW-DF2 single point of a molecule in VASP, after a rough start in RPBE (2 atoms): 220 s on 8 vCPUs (AMD EPYC).", "RPBE single point of a molecule in VASP, after a rough start in RPBE (2 atoms): 93 s on 8 vCPUs (Intel Xeon).", "HSE06-D3(BJ) single point of a molecule in VASP, after a rough start in RPBE (2 atoms): 178 s on 8 vCPUs (AMD EPYC)."]}